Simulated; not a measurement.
{"material": "amorphous Ge₅S₇₁Se₂₄", "family": "infrared chalcogenide glasses", "design": {"base": "S", "second": "Se", "second_percent": 24, "third": "Ge", "third_percent": 5, "fourth": null, "fourth_percent": 0}, "nominal_atomic_percent": {"Ge": 5.0, "S": 71.0, "Se": 24.0}, "method": "One cell of this glass, which learned potentials quenched from the melt and DFT then relaxed. One cell's values scatter about the glass's. The melts were cooled under a load, which was chosen to bring six trial glasses near their measured densities. So fast a quench leaves more disorder than a real glass has, and the composition may really crystallise or unmix. VASP then calculated the cells in r²SCAN+rVV10 at one k-point, without spin. A learned potential proposes how the ions follow a strain or a field, and directions in which it slides are pinned. That can leave one cell's modulus a fifth too high. The moduli are Voigt's averages, an upper bound. Neighbours are counted within 0.4 Å of the sum of their covalent radii but not across four-membered rings, and their means are over the atoms. The mean bond length averages each kind of bond's median. The formation energy is from the elements' crystals and molecules, with no correction. The electrons' responses are plain r²SCAN's. The spectrum is of independent electrons on a finer mesh, with the empty bands raised by HSE06's shift. Tauc's line is fitted where α is 100,000 to 400,000 per cm. The index is at 1550 nm, from that spectrum alone. The index leaves out the defects' absorption, below the Tauc gap or under 0.25 eV in r²SCAN. A nearly gapless cell's index can be a fifth from the others'.", "check_against_measurements": {"summary": "Against measurements on chalcogenide films and glasses, this method's mean error, and its root-mean-square error in a change, were: density 3% low and 4% (32 cases, and 1 with no value); Young's modulus 14% low and 20% (32 cases); index 7% high and 11% (18 cases); dielectric constant κ 4% high and 24% (8 cases, and 2 with no value); Tauc gap 22% low and 29% (27 cases). Over amorphous materials of all sorts, they were 1% high and 2% for 50 bond lengths, and 1% high and 13% for 53 coordination numbers. Between like materials the Tauc gap did no better than predicting no change. There were too few cases to judge dielectric constant κ. No formation energy or thermal conductivity was compared.", "properties": {"density": {"bar": "met", "least_change_taken_as_resolved": "10%"}, "Young's modulus": {"bar": "missed, with an error in a change of 20%, against a bar of 13% and 44% for predicting no change", "least_change_taken_as_resolved": "22%"}, "refractive index": {"bar": "missed, with an error in a change of 11%, against a bar of 3.5% and 22% for predicting no change", "least_change_taken_as_resolved": "13%"}, "mean bond length": {"bar": "missed, with an error in a change of 2.7% among films, against a bar of 2% and 22% for predicting no change", "least_change_taken_as_resolved": "4%"}, "mean coordination number": {"bar": "missed, with an error in a change of 13% (15% among films), against a bar of 10% and 69% for predicting no change", "least_change_taken_as_resolved": "17%"}}, "failed": {"Tauc gap, between like materials": "an error in a change of 29%, against a bar of 9% and 24% for predicting no change"}}, "atoms_in_the_cell": {"Ge": 5, "S": 71, "Se": 24}, "density_g_per_cm3": 2.676, "youngs_modulus_gpa": 10.852, "mean_coordination": 2.1, "mean_bond_length_angstrom": 2.161, "formation_energy_ev_per_atom": 0.036, "bulk_modulus_gpa": 9.361, "shear_modulus_gpa": 4.152, "failures": [], "structure_from_the_learned_potential": {"cubic_cell_side_angstrom": 14.065, "positions_angstrom": {"Ge": [[2.957, 0.008, 7.465], [5.503, 10.868, 1.324], [0.745, 13.635, 4.981], [0.321, 4.727, 4.227], [2.45, 6.74, 4.644]], "S": [[8.371, 10.411, 5.324], [12.618, 3.928, 5.394], [2.277, 8.64, 12.111], [7.885, 6.788, 13.295], [5.378, 8.47, 9.025], [3.126, 7.933, 6.403], [13.551, 2.245, 11.734], [12.903, 12.077, 13.322], [1.823, 1.233, 5.986], [5.098, 0.611, 7.113], [13.759, 10.38, 3.491], [12.845, 0.548, 4.547], [8.884, 13.899, 6.273], [4.33, 2.867, 11.525], [9.985, 9.98, 4.119], [6.271, 13.918, 12.498], [0.805, 1.138, 12.821], [11.148, 8.551, 5.014], [8.413, 5.393, 4.596], [4.291, 5.924, 12.73], [7.579, 3.766, 9.271], [2.683, 11.929, 6.801], [4.862, 10.48, 11.647], [10.572, 9.029, 9.187], [7.918, 0.995, 12.548], [7.352, 8.984, 8.455], [12.954, 0.022, 9.159], [7.733, 7.716, 6.922], [0.214, 4.225, 2.041], [10.357, 2.616, 7.799], [10.457, 5.857, 2.089], [12.407, 9.532, 6.359], [3.626, 11.055, 10.261], [5.386, 0.113, 0.362], [4.243, 12.508, 0.371], [11.536, 13.028, 4.483], [9.17, 0.12, 1.511], [10.982, 2.773, 0.637], [4.724, 0.267, 3.691], [1.326, 2.495, 1.91], [0.242, 6.958, 4.279], [6.086, 1.67, 4.24], [1.917, 9.574, 10.415], [7.096, 8.807, 5.269], [7.884, 11.962, 10.302], [10.724, 1.394, 2.093], [6.042, 0.272, 8.857], [12.022, 5.274, 10.162], [8.982, 6.75, 3.125], [11.913, 11.795, 1.093], [6.981, 2.523, 2.613], [9.141, 2.458, 9.443], [5.524, 8.457, 10.987], [5.174, 7.687, 2.055], [1.77, 12.935, 3.101], [10.701, 12.97, 6.357], [2.467, 6.301, 9.318], [13.181, 4.691, 8.645], [0.658, 11.96, 6.464], [7.713, 11.176, 1.161], [12.606, 10.007, 1.781], [12.256, 8.538, 8.138], [4.979, 8.875, 0.404], [4.324, 3.376, 9.509], [1.669, 7.223, 7.719], [8.206, 10.337, 13.408], [5.466, 4.227, 12.532], [2.796, 5.446, 14.017], [5.023, 10.815, 3.511], [13.509, 6.021, 13.099], [1.642, 10.888, 3.209]], "Se": [[8.317, 5.818, 9.689], [11.996, 0.847, 10.987], [9.272, 8.466, 13.852], [5.856, 4.401, 2.289], [9.443, 4.33, 0.734], [2.308, 4.063, 9.009], [1.16, 4.665, 12.729], [9.233, 2.005, 6.004], [12.981, 7.027, 11.233], [2.359, 0.43, 9.727], [6.676, 12.154, 8.534], [2.56, 4.405, 4.993], [11.084, 10.634, 10.631], [9.996, 12.523, 9.771], [6.186, 12.59, 4.022], [0.792, 9.253, 13.686], [0.079, 1.02, 0.854], [0.605, 12.938, 9.901], [12.235, 5.591, 6.76], [9.529, 13.787, 13.458], [0.931, 11.614, 13.7], [6.227, 5.355, 4.412], [2.968, 7.724, 2.574], [9.084, 5.541, 11.923]]}}, "structure_relaxed_by_dft": {"cubic_cell_side_angstrom": 14.119, "positions_angstrom": {"Ge": [[2.938, 0.142, 7.405], [5.468, 10.847, 1.208], [0.713, 13.718, 4.942], [0.434, 4.782, 4.279], [2.615, 6.793, 4.681]], "S": [[8.455, 10.493, 5.247], [12.765, 3.98, 5.413], [2.132, 8.725, 12.302], [7.986, 6.891, 13.308], [5.406, 8.33, 9.073], [3.32, 8.062, 6.389], [13.263, 2.108, 11.994], [12.959, 11.232, 13.218], [1.83, 1.309, 5.844], [5.101, 0.68, 7.024], [13.665, 10.367, 3.588], [12.873, 0.566, 4.421], [8.944, 13.997, 6.179], [4.529, 2.991, 11.285], [10.106, 9.959, 4.12], [6.468, 13.976, 12.541], [0.431, 0.961, 13.122], [11.157, 8.534, 5.114], [8.341, 5.393, 4.577], [4.155, 5.944, 12.73], [7.645, 3.894, 9.336], [2.541, 12.081, 6.922], [4.857, 10.358, 11.638], [10.54, 8.88, 9.184], [8.053, 1.059, 12.747], [7.283, 9.078, 8.431], [12.988, 0.006, 9.247], [7.75, 7.847, 6.901], [0.276, 4.267, 2.096], [10.387, 2.626, 7.864], [10.447, 5.94, 2.135], [12.406, 9.573, 6.454], [3.608, 10.936, 10.276], [5.405, 0.04, 0.267], [4.253, 12.503, 0.17], [11.609, 13.064, 4.432], [9.264, 0.008, 1.705], [11.038, 2.811, 1.043], [4.679, 0.225, 3.616], [1.19, 2.416, 2.018], [0.402, 7.022, 4.312], [6.124, 1.578, 4.068], [1.664, 9.869, 10.817], [7.153, 8.919, 5.22], [7.734, 12.051, 10.266], [10.443, 1.632, 2.524], [5.998, 0.361, 8.8], [12.077, 5.283, 10.2], [8.929, 6.783, 3.145], [11.989, 11.28, 0.89], [6.946, 2.435, 2.403], [9.163, 2.561, 9.525], [5.613, 8.354, 11.021], [5.397, 7.675, 2.074], [1.689, 12.819, 3.096], [10.749, 13.055, 6.297], [2.558, 6.566, 9.368], [13.248, 4.548, 8.75], [0.515, 12.183, 6.553], [7.675, 11.319, 1.128], [12.744, 9.644, 1.92], [12.305, 8.549, 8.203], [5.215, 8.745, 0.359], [4.382, 3.606, 9.325], [1.841, 7.56, 7.763], [8.243, 10.503, 13.452], [5.508, 4.422, 12.368], [2.787, 5.25, 14.07], [4.928, 10.785, 3.394], [13.579, 5.907, 13.157], [1.553, 10.805, 3.429]], "Se": [[8.422, 5.95, 9.646], [11.894, 0.633, 11.088], [9.248, 8.592, 13.976], [5.851, 4.35, 2.177], [9.608, 4.47, 0.649], [2.32, 4.349, 9.077], [1.106, 4.455, 12.87], [9.284, 2.078, 6.057], [13.213, 6.924, 11.26], [2.34, 0.734, 9.643], [6.528, 12.277, 8.504], [2.679, 4.453, 5.051], [10.839, 10.534, 10.621], [9.883, 12.423, 9.66], [6.089, 12.558, 3.927], [1.924, 9.955, 0.204], [13.905, 0.972, 1.117], [0.715, 13.197, 10.0], [12.471, 5.588, 6.854], [9.72, 13.988, 13.731], [0.945, 11.869, 13.554], [6.153, 5.229, 4.333], [3.166, 7.645, 2.555], [9.271, 5.838, 11.835]]}}, "run_times": ["melt and quench on a learned NEP in LAMMPS, and an anneal on PET-MAD-S 1.6, 6 runs (100 atoms): 1,239 to 1,314 s each on 4 vCPUs (AMD EPYC).", "r²SCAN+rVV10 relaxation in VASP, 6 runs (100 atoms): 694 to 5,906 s each on 16 vCPUs (AMD EPYC, Intel Xeon).", "r²SCAN response to a field in VASP, 3 runs (100 atoms): 1,392 to 2,053 s each on 16 vCPUs (AMD EPYC).", "r²SCAN+rVV10 force constants in VASP, 3 runs (100 atoms): 490 to 760 s each on 16 vCPUs (AMD EPYC, Intel Xeon).", "r²SCAN+rVV10 elastic constants in VASP, 5 runs (100 atoms): 731 to 6,414 s each on 16 vCPUs (AMD EPYC).", "HSE06 levels in VASP, 4 runs (100 atoms): 164 to 1,217 s each on 16 vCPUs (AMD EPYC, Intel Xeon).", "r²SCAN optical spectrum in VASP, 4 runs (100 atoms): 669 to 2,132 s each on 16 vCPUs (AMD EPYC).", "r²SCAN+rVV10 elastic constants in VASP, with no result: 922 s on 16 vCPUs (Intel Xeon).", "r²SCAN response to a field in VASP, with no result: 651 s on 16 vCPUs (Intel Xeon)."]}